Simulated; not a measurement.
{"formula": "CsPbI2Br", "space_group": "Pnma", "property": "the band gap in LAK, TASK, mTASK or HLE17, semilocal stand-ins for a hybrid", "method": {"name": "a meta-GGA made for gaps, starting from the crystal as relaxed in r²SCAN+rVV10", "program": "VASP 6.6.1", "settings": {"functional": "LAK"}, "run_in": "LAK", "in_general": "Each meta-GGA is self-consistent on the ground state's structure and magnetic order, without spin–orbit coupling. Against measured gaps, our mean signed errors for s–p semiconductors and for insulators over 4.5 eV were: TASK +0.1 and −0.5 eV, mTASK +0.4 and +0.5, LAK −0.2 and −2.4, HLE17 −0.3 and −1.7, and r²SCAN −0.6 and −2.5. All were low for oxides with empty d shells, and TASK averaged −0.7 in oxides and fluorides. VASP gives the levels, and our own scripts find the band edges. Any check in GPAW calls Libxc through a wrapper of our own for LAK and HLE17, and makes some of its PAW files afresh.", "caveats": ["The real perovskite has I and Br mixed. This is an ordered model of it."]}, "structure": {"cell": {"a": 8.96, "b": 11.59, "c": 8.555}, "sites": [["Cs", "4c", 0.0803, 0.25, 0.5038], ["Pb", "4a", 0, 0, 0], ["I", "8d", 0.2025, 0.5485, 0.6979], ["Br", "4c", 0.4802, 0.25, 0.5877]], "relaxed_in": "r²SCAN+rVV10", "starting_structure": "a guess, made by putting Br on a third of the I sites of the black orthorhombic CsPbI3 from the Crystallography Open Database"}, "values": {"band_gap_in_LAK_in_eV": 2.32, "excess_of_the_least_direct_gap_over_the_band_gap_in_LAK_in_eV": 0}, "notes_on_the_results": {"notes": ["Band gap in LAK, by VASP, on the structure that r²SCAN+rVV10 gave: 2.32 eV, direct, at Γ.", "Band gap in r²SCAN+rVV10 itself, by our DFT code in the ground state: 2.13 eV, direct, at Γ."]}, "run_times": {"this_calculation": ["VASP, LAK ground state and band-edge search (20 atoms, 18 k-points): 22 min on 16 vCPUs (AMD EPYC)."]}}